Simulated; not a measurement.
{"formula": "RuC4O4I2", "space_group": "C2/c", "property": "electric field gradients and quadrupole couplings", "method": {"name": "r²SCAN+rVV10", "program": "dft", "known_error": "In our tests on 74 crystals, 83 quadrupole couplings of various elements lay typically 10% from the measured ones, and within 25% four times in five, though small ones can be far off."}, "notes": ["The gradients are for atoms at rest. Vzz is the tensor's principal value of largest size. A coupling is the size of eQVzz/h, for the isotope's tabulated quadrupole moment Q (Stone, IAEA, INDC(NDS)-0833, 2021). A site's number counts its element's sites in the structure's order.", "Spin–orbit coupling is left out, which can move the gradients at and beside I. In our tests it moved some heavy elements' by next to nothing, and Bi's in Bi₂Se₃ by over half.", "The remaining notes are on the crystal's structure and ground state.", "In a crystal of molecules, the gap in r²SCAN+rVV10 was typically 35 to 45% narrower than by G₀W₀ in our tests.", "With spin–orbit coupling a gap in r²SCAN+rVV10 is usually too narrow, so it needn't be nearer the real one than the gap without."], "structure": {"cell": {"a": 7.074, "b": 10.823, "c": 12.433, "beta": 93.05}, "sites": [["Ru", "4e", 0, 0.0067, 0.25], ["C", "8f", 0.1168, 0.1243, 0.1602], ["C", "8f", 0.2272, -0.0113, 0.3473], ["O", "8f", 0.1422, 0.5273, 0.5981], ["O", "8f", 0.1879, 0.1916, 0.1053], ["I", "8f", 0.1654, 0.1692, 0.6241]], "relaxed_in": "r²SCAN+rVV10", "starting_structure": "a calculated one from the Materials Project"}, "values": {"sites": {"Ru": {"Vzz_1e21_V_per_m2": -5.6, "asymmetry": 0.31, "isotope": "101Ru", "quadrupole_coupling_size_MHz": 62.3, "highest_NQR_line_MHz": 18.4}, "C1": {"Vzz_1e21_V_per_m2": -6.62, "asymmetry": 0.0}, "C2": {"Vzz_1e21_V_per_m2": -7.18, "asymmetry": 0.01}, "O1": {"Vzz_1e21_V_per_m2": -3.54, "asymmetry": 0.15, "isotope": "17O", "quadrupole_coupling_size_MHz": 2.19, "highest_NQR_line_MHz": 0.655}, "O2": {"Vzz_1e21_V_per_m2": -2.46, "asymmetry": 0.25, "isotope": "17O", "quadrupole_coupling_size_MHz": 1.52, "highest_NQR_line_MHz": 0.452}, "I": {"Vzz_1e21_V_per_m2": 74.5, "asymmetry": 0.1, "Vzz_axis": "towards a neighbouring Ru", "isotope": "127I", "quadrupole_coupling_size_MHz": 1239, "highest_NQR_line_MHz": 371}}}, "ground_state": {"method": "r²SCAN+rVV10", "program": "dft", "energy_above_hull_meV_per_atom": 133, "magnetic_order": "none"}, "notes_on_the_results": {"notes": ["Among the atoms of I, Vzz lies along 2 different directions.", "By Löwdin's projections, I's p orbital along the axis of Vzz holds 1.47 electrons, and the two across it 1.95 each on average. These counts move charge from anions to cations, so they compare only between sites with like neighbours, and to about 0.03 electron. In our tests such counts followed large changes of a gradient, but not always those of about 10%."]}, "run_times": {"this_property": ["r²SCAN+rVV10 single point with electric field gradients (22 atoms, 96 k-points): 14 s on 16 vCPUs (AMD EPYC).", "r²SCAN+rVV10 single point (22 atoms, 96 k-points): 44 s on 16 vCPUs (Intel Xeon).", "Together these used 15 vCPU-minutes."]}}